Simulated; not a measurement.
{"formula": "CsTlBr4", "space_group": "P2_12_12_1", "property": "second-order optical susceptibility", "method": {"name": "r²SCAN perturbation theory to third order, for the electrons at low frequency with the ions held, on the structure from r²SCAN+rVV10", "program": "The DFT code, with our own scripts for the figures over directions", "known_error": "In our tests on 17 crystals with gaps over 1.5 eV in r²SCAN, a main entry was typically 15% from the one measured with infrared light and at worst 3 times it, in NaNO₂, and small entries were far rougher."}, "notes": ["The response has local fields but no excitons, and keeps r²SCAN's own gap, which is about 2.2 eV on its k-mesh, though a mesh can miss the band edges.", "d is half of χ⁽²⁾, in Voigt's notation with x, y and z along a, b and c. Symmetry, and Kleinman's at low frequency, gives the entries that aren't listed, and all change sign in the inverted crystal.", "A powder's d is Kurtz and Perry's root mean square over orientations, which ignores phase matching. The largest d is a size, without its sign.", "Miller's ratio is the powder's d over the cube of the mean linear susceptibility.", "The tests that give the known error had no compound of Tl.", "The values leave out spin–orbit coupling.", "The remaining notes are on the crystal's structure and ground state.", "The gap of a halide in r²SCAN+rVV10 is typically 25 to 35% too narrow, by our tests."], "structure": {"cell": {"a": 6.71, "b": 7.519, "c": 17.479}, "sites": [["Cs", "4a", 0.0909, 0.0413, 0.3674], ["Tl", "4a", 0.0826, 0.033, 0.6308], ["Br", "4a", 0.042, 0.0371, 0.1575], ["Br", "4a", 0.0815, 0.3022, 0.9574], ["Br", "4a", 0.0808, 0.6046, 0.7382], ["Br", "4a", 0.0891, 0.3263, 0.5507]], "relaxed_in": "r²SCAN+rVV10", "starting_structure": "a calculated one from the Materials Project"}, "values": {"powder_d_pm_per_V": 5.07, "largest_d_with_pump_and_harmonic_polarised_alike_pm_per_V": 6.93, "light_polarised_for_that_d": "at θ = 55° from z and φ = 45° from x", "d_pm_per_V": {"d14": -6.0}, "refractive_indices_for_light_polarised": {"along a": 1.887, "along b": 1.888, "along c": 1.894}, "miller_ratio_pm_per_V": 0.298}, "ground_state": {"method": "r²SCAN+rVV10", "program": "dft", "energy_above_hull_meV_per_atom": 4, "magnetic_order": "none"}, "run_times": {"this_property": ["r²SCAN DFPT Raman tensors and χ⁽²⁾ with their ground state (24 atoms, 24 k-points, further k-points of its own for the field's response): 4.4 min on 16 vCPUs (AMD EPYC)."]}}